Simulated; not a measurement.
{"material": "VPt₃ on c-BN(110)", "family": "contacts to nitride semiconductors", "design": {"semiconductor": "c-BN", "face": "(110)", "contact": "VPt3"}, "name": "VPt₃ on c-BN(110)", "semiconductor": "c-BN", "semiconductor_face": "(110)", "contact": "VPt3", "contact_structure": "relaxed from COD 2311011", "contact_space_group": "I4/mmm", "spin": "none, so any magnetic order is left out", "terminating_element": null, "segregated_element": null, "method": "Periodic cells of alternating semiconductor and contact, each with two interfaces and its own orientation of the contact, which takes the strain. The learned potential PET-MAD chose each cell's endings and arrangement. Our DFT code then relaxed all but the semiconductor's middle in r²SCAN (PAW, 480 eV). A barrier joins r²SCAN's Fermi level to the bulk's HSE06 band edges through the electrostatic potential in that middle, with spin–orbit coupling in the valence edge. It and the interface energy are means of the cell's two interfaces. The interface energy is against the bulk semiconductor and the strained contact, whose strain energy is the learned potential's, at the chemical potentials given, which are in the middle of any range that is left free, and against the pure element for any added atoms. That with no reservoir has each cell at the potentials that favour it least, of those that the two crystals allow. A relaxation has settled once its forces are under 0.12 eV/Å and the next step promises under 0.03 eV, or once they are under 0.35 eV/Å and two steps have gained under 0.03 eV.", "check_against_measurements": {"summary": "This method failed its comparison with measurements on such contacts. Against published electron barriers of 13 contacts on GaN and AlN, it was 1.16 eV off (root mean square), though studies of n-type and p-type layers differ by more than that among themselves. Within one study, the difference between two contacts was 1.00 eV off, which is worse than the 0.42 eV of predicting none. AlGaN₂, BN, most compounds and interface energies are unchecked. That comparison came before the search was made to favour stoichiometric faces, and a rerun of most of its cases was still worse than predicting none. The calculated gaps of GaN and AlN are 3.15 and 5.61 eV, against a measured 3.43 (Liu et al., MRS Proceedings) and 6.02 (Physical Review B 82, 075208, 2010). So these values are this method's, and aren't known to be a real contact's.", "properties": {}}, "notes": ["every interface is clean and at 0 K; the search lets the outer 3 to 4 Å of each crystal mix, which for a reactive metal can take up most or all of the contact, as that may be only 11 Å thick", "the search is short and can miss the lowest arrangement, and the barriers have no image lowering or band bending", "the k-mesh is shifted to leave out the zone's centre, so states at a band's very edge aren't sampled; a negative barrier means that the Fermi level lies in the band, and its size is rough", "VASP supplied the band edges' small steps from the k-mesh to the true extrema, and the spin–orbit shift", "in choosing the cells, any more or less N than a stoichiometric face has was priced at whichever end of the semiconductor's range of chemical potentials favours it least"], "caution": "Some of these results are doubtful; see the notes after them.", "electron_barrier_eV": 3.25, "hole_barrier_eV": 2.54, "hse06_band_gap_eV": 5.78, "interface_energy_J_per_m2": 3.72, "interface_energy_with_no_reservoir_J_per_m2": 4.06, "values_are": "means over the cells", "cells_without_a_result": 0, "barrier_standard_error_eV": 0.14, "barrier_standard_error_is": "from the 0.27 eV by which such a contact's cells usually scatter", "chemical_potentials_against_the_elements_eV": {"B": -1.32, "N": -1.32, "V": -0.98, "Pt": -0.33}, "cells": [{"contact_face": "(001)", "contact_strains_percent": [-0.8, -6.5], "area_angstrom2": 55.4, "formula": "B96N96Pt40V16", "electron_barrier_eV": 3.36, "hole_barrier_eV": 2.42, "interface_energy_J_per_m2": 3.45, "k_mesh": [4, 4, 1], "largest_force_eV_per_angstrom": 0.207, "relaxation_settled": true, "thickest_mixed_layer_angstrom": 0.0, "contact_atoms": 56, "contact_atoms_over_3.6_angstrom_from_the_semiconductors": 40, "structure_from_the_learned_potential": {"lattice_angstrom": [[0.0, 7.227, 0.0], [-7.665, 0.0, 0.0], [-3.208, 0.005, 35.319]], "species": ["Pt", "Pt", "Pt", "Pt", "Pt", "Pt", "Pt", "Pt", "V", "V", "Pt", "Pt", "Pt", "Pt", "V", "V", "N", "N", "B", "B", "B", "B", "N", "N", "N", "N", "B", "B", "B", "B", "N", "N", "N", "N", "B", "B", "B", "B", "N", "N", "N", "N", "B", "B", "B", "B", "N", "N", "N", "N", "B", "B", "B", "B", "N", "N", "N", "N", "B", "B", "B", "B", "N", "N", "B", "B", "B", "B", "N", "N", "B", "N", "N", "N", "N", "B", "N", "N", "N", "N", "N", "N", "B", "B", "B", "B", "B", "B", "N", "N", "N", "N", "N", "N", "B", "B", "B", "B", "B", "B", "N", "N", "N", "N", "N", "N", "B", "B", "B", "B", "B", "B", "N", "N", "N", "N", "N", "N", "B", "B", "B", "B", "B", "B", "N", "N", "N", "N", "N", "N", "B", "B", "B", "B", "B", "B", "N", "N", "N", "N", "N", "N", "B", "B", "B", "B", "B", "B", "B", "B", "N", "N", "N", "N", "B", "B", "N", "N", "B", "B", "N", "N", "B", "B", "B", "B", "N", "N", "N", "N", "B", "B", "B", "B", "N", "N", "N", "N", "B", "B", "B", "B", "N", "N", "N", "N", "B", "B", "B", "B", "N", "N", "N", "N", "B", "B", "B", "B", "N", "N", "N", "N", "B", "B", "B", "B", "N", "N", "V", "V", "Pt", "Pt", "Pt", "Pt", "V", "V", "Pt", "Pt", "Pt", "Pt", "Pt", "Pt", "Pt", "Pt", "V", "V", "V", "V", "Pt", "Pt", "Pt", "Pt", "Pt", "Pt", "Pt", "Pt", "Pt", "Pt", "Pt", "Pt", "V", "V", "V", "V", "Pt", "Pt", "Pt", "Pt"], "cartesian_positions_angstrom": [[-3.183, 2.874, -13.665], [-7.018, 2.874, -13.674], [-7.018, 6.487, -13.674], [-3.183, 6.487, -13.664], [-5.1, 1.07, -13.638], [-5.1, 4.683, -13.638], [-1.269, 1.076, -13.4], [-1.269, 4.69, -13.398], [-5.099, 6.509, -11.598], [-5.1, 2.901, -11.596], [-6.907, 1.023, -11.55], [-3.294, 1.02, -11.544], [-6.912, 4.636, -11.549], [-3.289, 4.633, -11.541], [-1.262, 2.924, -11.302], [-1.262, 6.552, -11.297], [-5.102, 6.278, -9.595], [-5.103, 2.668, -9.592], [-3.778, 5.47, -9.581], [-3.777, 1.861, -9.584], [-6.431, 1.863, -9.584], [-6.428, 5.476, -9.588], [-0.06, 2.674, -9.506], [-0.054, 6.291, -9.505], [-2.484, 2.674, -9.502], [-2.486, 6.285, -9.5], [-1.271, 1.897, -9.308], [-1.267, 5.515, -9.303], [-5.106, 3.613, -8.351], [-5.1, -0.002, -8.356], [-3.824, 4.496, -8.336], [-6.387, 4.502, -8.346], [-6.384, 0.888, -8.341], [-3.818, 0.887, -8.341], [-7.658, 3.615, -8.285], [-7.658, 0.005, -8.283], [-2.546, 0.002, -8.28], [-2.549, 3.618, -8.283], [-1.273, 0.869, -8.249], [-1.272, 4.48, -8.249], [-5.108, 2.709, -7.048], [-5.101, 6.318, -7.052], [-3.825, 5.418, -7.031], [-6.376, 5.414, -7.029], [-6.372, 1.798, -7.028], [-3.835, 1.804, -7.03], [-7.652, 2.701, -7.008], [-7.661, 6.315, -7.008], [-2.552, 6.322, -7.005], [-2.558, 2.707, -7.011], [-1.276, 1.809, -6.97], [-1.278, 5.417, -6.968], [-5.106, -0.01, -5.755], [-5.103, 3.603, -5.752], [-3.832, 4.513, -5.761], [-6.376, 4.511, -5.755], [-3.834, 0.902, -5.755], [-6.378, 0.898, -5.758], [-2.556, -0.002, -5.73], [-7.654, 3.608, -5.729], [-7.655, -0.0, -5.732], [-2.556, 3.61, -5.735], [-1.276, 0.901, -5.734], [-1.275, 4.513, -5.727], [-3.836, 5.425, -4.473], [-6.383, 1.81, -4.473], [-6.382, 5.422, -4.468], [-3.829, 1.807, -4.464], [-5.112, 6.329, -4.472], [-5.104, 2.71, -4.473], [-1.276, 1.81, -4.46], [-2.557, 2.716, -4.468], [-2.557, 6.328, -4.465], [-7.662, 2.713, -4.46], [-7.66, 6.327, -4.467], [-1.275, 5.426, -4.454], [-1.278, 4.517, -3.194], [-1.278, 0.903, -3.194], [-6.387, 4.517, -3.194], [-6.387, 0.903, -3.194], [-3.832, 4.517, -3.194], [-3.832, 0.903, -3.194], [0.0, 0.0, -3.194], [0.0, 3.613, -3.194], [-5.11, 0.0, -3.194], [-5.11, 3.613, -3.194], [-2.555, 0.0, -3.194], [-2.555, 3.613, -3.194], [0.0, 6.323, -1.916], [0.0, 2.71, -1.916], [-5.11, 6.323, -1.916], [-5.11, 2.71, -1.916], [-2.555, 6.323, -1.916], [-2.555, 2.71, -1.916], [-6.387, 1.807, -1.916], [-6.387, 5.42, -1.916], [-3.832, 1.807, -1.916], [-3.832, 5.42, -1.916], [-1.278, 1.807, -1.916], [-1.278, 5.42, -1.916], [-6.387, 0.903, -0.639], [-6.387, 4.517, -0.639], [-3.832, 0.903, -0.639], [-3.832, 4.517, -0.639], [-1.278, 0.903, -0.639], [-1.278, 4.517, -0.639], [-5.11, 3.613, -0.639], [-5.11, 7.227, -0.639], [-2.555, 3.613, -0.639], [-2.555, 7.227, -0.639], [0.0, 3.613, -0.639], [0.0, 7.227, -0.639], [-5.11, 2.71, 0.639], [-5.11, 6.323, 0.639], [-2.555, 2.71, 0.639], [-2.555, 6.323, 0.639], [-7.665, 2.71, 0.639], [-7.665, 6.323, 0.639], [-3.832, 5.42, 0.639], [-3.832, 1.807, 0.639], [-1.278, 5.42, 0.639], [-1.278, 1.807, 0.639], [-6.387, 5.42, 0.639], [-6.387, 1.807, 0.639], [-3.832, 4.517, 1.916], [-3.832, 0.903, 1.916], [-1.278, 4.517, 1.916], [-1.278, 0.903, 1.916], [-6.387, 4.517, 1.916], [-6.387, 0.903, 1.916], [-2.555, 0.0, 1.916], [-2.555, 3.613, 1.916], [0.0, 0.0, 1.916], [0.0, 3.613, 1.916], [-5.11, 0.0, 1.916], [-5.11, 3.613, 1.916], [-2.555, 6.323, 3.194], [-2.555, 2.71, 3.194], [0.0, 6.323, 3.194], [0.0, 2.71, 3.194], [-5.11, 6.323, 3.194], [-5.11, 2.71, 3.194], [-1.278, 1.807, 3.194], [-1.278, 5.42, 3.194], [-6.387, 1.807, 3.194], [-6.387, 5.42, 3.194], [-3.832, 1.807, 3.194], [-3.832, 5.42, 3.194], [-2.554, 3.623, 4.453], [-2.554, 0.01, 4.455], [-3.836, 0.907, 4.46], [-1.273, 0.906, 4.46], [-3.836, 4.523, 4.466], [-1.274, 4.525, 4.468], [-5.115, 3.62, 4.469], [-7.66, 3.62, 4.47], [-6.389, 0.914, 4.471], [-6.389, 4.525, 4.474], [-5.117, 0.011, 4.468], [-7.657, 0.008, 4.469], [-2.555, 2.713, 5.726], [-2.557, 6.328, 5.728], [-1.273, 1.805, 5.723], [-3.834, 1.804, 5.726], [-3.84, 5.424, 5.729], [-1.273, 5.425, 5.732], [-7.666, 2.709, 5.756], [-5.114, 2.706, 5.755], [-5.115, 6.327, 5.754], [-7.66, 6.322, 5.754], [-6.391, 1.803, 5.75], [-6.384, 5.42, 5.75], [-2.556, 0.007, 6.969], [-2.555, 3.622, 6.966], [-1.275, 0.903, 6.998], [-1.271, 4.515, 7.0], [-3.839, 0.901, 6.998], [-3.841, 4.516, 7.0], [-5.112, 0.001, 7.027], [-7.662, 3.614, 7.024], [-7.663, 0.0, 7.027], [-5.116, 3.614, 7.026], [-6.39, 4.515, 7.037], [-6.388, 0.902, 7.044], [-2.554, 6.289, 8.242], [-2.558, 2.682, 8.246], [-1.278, 5.424, 8.275], [-3.833, 5.428, 8.274], [-1.279, 1.817, 8.272], [-3.835, 1.816, 8.272], [-5.11, 6.306, 8.331], [-0.005, 2.7, 8.334], [-0.005, 6.305, 8.333], [-5.11, 2.7, 8.337], [-6.388, 5.415, 8.345], [-6.388, 1.807, 8.35], [-2.557, 3.714, 9.297], [-2.554, 0.098, 9.294], [-3.768, 4.489, 9.495], [-1.344, 4.485, 9.496], [-3.771, 0.87, 9.49], [-1.34, 0.874, 9.492], [-0.05, 3.674, 9.578], [-5.058, 3.674, 9.581], [-0.051, 0.056, 9.576], [-5.062, 0.055, 9.578], [-6.386, 4.475, 9.589], [-6.39, 0.861, 9.589], [-2.55, 4.768, 11.292], [-2.55, 1.109, 11.296], [-4.571, 2.833, 11.544], [-0.542, 2.837, 11.542], [-4.584, 6.447, 11.548], [-0.529, 6.45, 11.547], [-6.386, 4.71, 11.593], [-6.386, 1.11, 11.592], [-2.556, 2.89, 13.397], [-2.556, 6.503, 13.402], [-6.39, 2.884, 13.633], [-6.39, 6.498, 13.634], [-0.642, 4.687, 13.665], [-4.472, 4.687, 13.672], [-4.472, 1.075, 13.672], [-0.642, 1.075, 13.665], [-4.469, 6.482, 15.646], [-0.642, 6.482, 15.632], [-4.472, 2.869, 15.647], [-0.639, 2.869, 15.633], [-2.561, 1.073, 15.579], [-6.388, 1.068, 15.656], [-2.561, 4.683, 15.579], [-6.388, 4.683, 15.655], [-4.466, 1.065, 17.653], [-0.648, 1.065, 17.616], [-4.466, 4.679, 17.652], [-0.648, 4.678, 17.616], [-2.565, 6.485, 17.665], [-6.382, 6.485, 17.703], [-2.565, 2.872, 17.666], [-6.382, 2.871, 17.702], [-6.388, 4.674, 19.683], [-2.558, 4.674, 19.667], [-6.387, 1.061, 19.684], [-2.559, 1.061, 19.667], [-4.476, 6.49, 19.739], [-0.648, 6.488, 19.659], [-4.476, 2.878, 19.739], [-0.647, 2.874, 19.659]]}, "structure_relaxed_in_r2scan": {"lattice_angstrom": [[0.0, 7.227, 0.0], [-7.665, 0.0, 0.0], [-3.205, -0.004, 35.423]], "species": ["Pt", "Pt", "Pt", "Pt", "Pt", "Pt", "Pt", "Pt", "V", "V", "Pt", "Pt", "Pt", "Pt", "V", "V", "N", "N", "B", "B", "B", "B", "N", "N", "N", "N", "B", "B", "B", "B", "N", "N", "N", "N", "B", "B", "B", "B", "N", "N", "N", "N", "B", "B", "B", "B", "N", "N", "N", "N", "B", "B", "B", "B", "N", "N", "N", "N", "B", "B", "B", "B", "N", "N", "B", "B", "B", "B", "N", "N", "B", "N", "N", "N", "N", "B", "N", "N", "N", "N", "N", "N", "B", "B", "B", "B", "B", "B", "N", "N", "N", "N", "N", "N", "B", "B", "B", "B", "B", "B", "N", "N", "N", "N", "N", "N", "B", "B", "B", "B", "B", "B", "N", "N", "N", "N", "N", "N", "B", "B", "B", "B", "B", "B", "N", "N", "N", "N", "N", "N", "B", "B", "B", "B", "B", "B", "N", "N", "N", "N", "N", "N", "B", "B", "B", "B", "B", "B", "B", "B", "N", "N", "N", "N", "B", "B", "N", "N", "B", "B", "N", "N", "B", "B", "B", "B", "N", "N", "N", "N", "B", "B", "B", "B", "N", "N", "N", "N", "B", "B", "B", "B", "N", "N", "N", "N", "B", "B", "B", "B", "N", "N", "N", "N", "B", "B", "B", "B", "N", "N", "N", "N", "B", "B", "B", "B", "N", "N", "V", "V", "Pt", "Pt", "Pt", "Pt", "V", "V", "Pt", "Pt", "Pt", "Pt", "Pt", "Pt", "Pt", "Pt", "V", "V", "V", "V", "Pt", "Pt", "Pt", "Pt", "Pt", "Pt", "Pt", "Pt", "Pt", "Pt", "Pt", "Pt", "V", "V", "V", "V", "Pt", "Pt", "Pt", "Pt"], "cartesian_positions_angstrom": [[-3.186, 2.929, -13.696], [-7.014, 2.929, -13.704], [-7.014, 6.543, -13.703], [-3.186, 6.542, -13.696], [-5.099, 1.124, -13.61], [-5.099, 4.737, -13.61], [-1.268, 1.138, -13.438], [-1.268, 4.751, -13.437], [-5.099, 6.573, -11.594], [-5.099, 2.961, -11.595], [-6.94, 1.072, -11.578], [-3.26, 1.071, -11.575], [-6.94, 4.685, -11.578], [-3.26, 4.684, -11.575], [-1.261, 3.01, -11.346], [-1.261, 6.627, -11.345], [-5.099, 6.29, -9.601], [-5.101, 2.678, -9.603], [-3.776, 5.468, -9.601], [-3.777, 1.856, -9.601], [-6.425, 1.856, -9.602], [-6.425, 5.47, -9.602], [-0.064, 2.681, -9.5], [-0.063, 6.296, -9.499], [-2.475, 2.684, -9.499], [-2.475, 6.298, -9.5], [-1.271, 1.931, -9.248], [-1.27, 5.547, -9.246], [-5.105, 3.617, -8.373], [-5.1, 0.005, -8.373], [-3.824, 4.506, -8.342], [-6.386, 4.508, -8.343], [-6.383, 0.893, -8.343], [-3.817, 0.895, -8.342], [-7.651, 3.627, -8.29], [-7.653, 0.018, -8.29], [-2.552, 0.014, -8.287], [-2.553, 3.631, -8.289], [-1.272, 0.878, -8.243], [-1.268, 4.49, -8.245], [-5.102, 2.712, -7.047], [-5.103, 6.321, -7.051], [-3.831, 5.421, -7.043], [-6.376, 5.422, -7.042], [-6.374, 1.81, -7.043], [-3.834, 1.807, -7.042], [-7.654, 2.713, -7.001], [-7.656, 6.326, -7.004], [-2.554, 6.326, -6.998], [-2.556, 2.711, -7.004], [-1.272, 1.823, -6.967], [-1.272, 5.434, -6.967], [-5.104, -0.003, -5.764], [-5.109, 3.611, -5.759], [-3.834, 4.515, -5.758], [-6.382, 4.518, -5.754], [-3.831, 0.904, -5.756], [-6.378, 0.903, -5.757], [-2.559, 0.002, -5.733], [-7.654, 3.615, -5.735], [-7.654, 0.004, -5.739], [-2.559, 3.618, -5.741], [-1.275, 0.907, -5.728], [-1.273, 4.519, -5.727], [-3.836, 5.418, -4.475], [-6.381, 1.806, -4.474], [-6.382, 5.422, -4.472], [-3.834, 1.807, -4.474], [-5.107, 6.324, -4.476], [-5.108, 2.709, -4.473], [-1.277, 1.81, -4.459], [-2.556, 2.713, -4.469], [-2.555, 6.319, -4.464], [-7.661, 2.708, -4.464], [-7.659, 6.327, -4.467], [-1.272, 5.423, -4.458], [-1.278, 4.517, -3.194], [-1.278, 0.903, -3.194], [-6.387, 4.517, -3.194], [-6.387, 0.903, -3.194], [-3.832, 4.517, -3.194], [-3.832, 0.903, -3.194], [0.0, 0.0, -3.194], [0.0, 3.613, -3.194], [-5.11, 0.0, -3.194], [-5.11, 3.613, -3.194], [-2.555, 0.0, -3.194], [-2.555, 3.613, -3.194], [0.0, 6.323, -1.916], [0.0, 2.71, -1.916], [-5.11, 6.323, -1.916], [-5.11, 2.71, -1.916], [-2.555, 6.323, -1.916], [-2.555, 2.71, -1.916], [-6.387, 1.807, -1.916], [-6.387, 5.42, -1.916], [-3.832, 1.807, -1.916], [-3.832, 5.42, -1.916], [-1.278, 1.807, -1.916], [-1.278, 5.42, -1.916], [-6.387, 0.903, -0.639], [-6.387, 4.517, -0.639], [-3.832, 0.903, -0.639], [-3.832, 4.517, -0.639], [-1.278, 0.903, -0.639], [-1.278, 4.517, -0.639], [-5.11, 3.613, -0.639], [-5.11, 7.227, -0.639], [-2.555, 3.613, -0.639], [-2.555, 7.227, -0.639], [0.0, 3.613, -0.639], [0.0, 7.227, -0.639], [-5.11, 2.71, 0.639], [-5.11, 6.323, 0.639], [-2.555, 2.71, 0.639], [-2.555, 6.323, 0.639], [-7.665, 2.71, 0.639], [-7.665, 6.323, 0.639], [-3.832, 5.42, 0.639], [-3.832, 1.807, 0.639], [-1.278, 5.42, 0.639], [-1.278, 1.807, 0.639], [-6.387, 5.42, 0.639], [-6.387, 1.807, 0.639], [-3.832, 4.517, 1.916], [-3.832, 0.903, 1.916], [-1.278, 4.517, 1.916], [-1.278, 0.903, 1.916], [-6.387, 4.517, 1.916], [-6.387, 0.903, 1.916], [-2.555, 0.0, 1.916], [-2.555, 3.613, 1.916], [0.0, 0.0, 1.916], [0.0, 3.613, 1.916], [-5.11, 0.0, 1.916], [-5.11, 3.613, 1.916], [-2.555, 6.323, 3.194], [-2.555, 2.71, 3.194], [0.0, 6.323, 3.194], [0.0, 2.71, 3.194], [-5.11, 6.323, 3.194], [-5.11, 2.71, 3.194], [-1.278, 1.807, 3.194], [-1.278, 5.42, 3.194], [-6.387, 1.807, 3.194], [-6.387, 5.42, 3.194], [-3.832, 1.807, 3.194], [-3.832, 5.42, 3.194], [-2.554, 3.617, 4.457], [-2.557, 0.0, 4.46], [-3.834, 0.904, 4.467], [-1.277, 0.901, 4.464], [-3.836, 4.514, 4.463], [-1.275, 4.517, 4.467], [-5.116, 3.613, 4.475], [-7.661, 3.614, 4.473], [-6.387, 0.904, 4.476], [-6.388, 4.516, 4.473], [-5.113, 0.001, 4.473], [-7.66, 0.0, 4.474], [-2.553, 2.713, 5.724], [-2.557, 6.322, 5.728], [-1.271, 1.808, 5.734], [-3.838, 1.81, 5.739], [-3.842, 5.418, 5.736], [-1.269, 5.42, 5.74], [-7.664, 2.71, 5.755], [-5.115, 2.708, 5.757], [-5.113, 6.322, 5.753], [-7.659, 6.32, 5.756], [-6.39, 1.804, 5.765], [-6.386, 5.414, 5.761], [-2.555, 0.013, 6.966], [-2.556, 3.626, 6.965], [-1.274, 0.904, 6.999], [-1.272, 4.513, 7.004], [-3.837, 0.903, 7.003], [-3.839, 4.513, 7.001], [-5.116, -0.0, 7.04], [-7.657, 3.612, 7.044], [-7.66, 0.001, 7.041], [-5.119, 3.613, 7.044], [-6.389, 4.516, 7.05], [-6.388, 0.899, 7.05], [-2.557, 6.297, 8.243], [-2.556, 2.682, 8.242], [-1.273, 5.438, 8.286], [-3.838, 5.434, 8.285], [-1.275, 1.818, 8.289], [-3.838, 1.82, 8.29], [-5.104, 6.316, 8.342], [-0.008, 2.697, 8.344], [-0.004, 6.315, 8.342], [-5.106, 2.698, 8.344], [-6.386, 5.427, 8.372], [-6.389, 1.81, 8.372], [-2.556, 3.737, 9.245], [-2.555, 0.123, 9.248], [-3.761, 4.488, 9.496], [-1.352, 4.49, 9.495], [-3.76, 0.874, 9.5], [-1.351, 0.876, 9.501], [-0.049, 3.663, 9.599], [-5.064, 3.663, 9.6], [-0.048, 0.05, 9.6], [-5.063, 0.048, 9.602], [-6.389, 4.485, 9.599], [-6.387, 0.869, 9.6], [-2.551, 4.822, 11.341], [-2.551, 1.198, 11.346], [-4.548, 2.876, 11.574], [-0.565, 2.878, 11.574], [-4.548, 6.489, 11.576], [-0.564, 6.492, 11.576], [-6.387, 4.763, 11.593], [-6.387, 1.153, 11.593], [-2.555, 2.942, 13.437], [-2.555, 6.555, 13.439], [-6.389, 2.928, 13.609], [-6.389, 6.541, 13.609], [-0.637, 4.733, 13.693], [-4.474, 4.733, 13.7], [-4.475, 1.12, 13.7], [-0.636, 1.12, 13.694], [-4.466, 6.536, 15.681], [-0.644, 6.537, 15.673], [-4.469, 2.923, 15.681], [-0.642, 2.924, 15.673], [-2.556, 1.112, 15.627], [-6.386, 1.112, 15.675], [-2.555, 4.722, 15.627], [-6.387, 4.727, 15.675], [-4.467, 1.114, 17.698], [-0.644, 1.115, 17.677], [-4.467, 4.728, 17.697], [-0.644, 4.728, 17.678], [-2.56, 6.534, 17.723], [-6.383, 6.535, 17.745], [-2.56, 2.921, 17.724], [-6.383, 2.922, 17.744], [-6.384, 4.73, 19.747], [-2.558, 4.73, 19.739], [-6.383, 1.117, 19.747], [-2.559, 1.116, 19.739], [-4.472, 6.53, 19.795], [-0.641, 6.533, 19.747], [-4.472, 2.918, 19.795], [-0.64, 2.919, 19.747]]}}, {"contact_face": "(100)", "contact_strains_percent": [-2.1, -6.5], "area_angstrom2": 55.4, "formula": "B84N84Pt39V15", "electron_barrier_eV": 3.21, "hole_barrier_eV": 2.57, "interface_energy_J_per_m2": 3.48, "rough_electron_barriers_at_the_semiconductors_upper_and_lower_faces_from_the_field_in_its_middle_eV": [3.36, 3.07], "k_mesh": [4, 4, 1], "largest_force_eV_per_angstrom": 0.254, "relaxation_settled": true, "thickest_mixed_layer_angstrom": 0.0, "contact_atoms": 54, "contact_atoms_over_3.6_angstrom_from_the_semiconductors": 40, "structure_from_the_learned_potential": {"lattice_angstrom": [[0.0, 7.227, 0.0], [-7.665, 0.0, 0.0], [-1.283, 1.886, 32.483]], "species": ["V", "V", "Pt", "Pt", "Pt", "Pt", "Pt", "Pt", "V", "V", "Pt", "Pt", "Pt", "Pt", "N", "N", "N", "B", "N", "B", "B", "N", "N", "B", "B", "B", "B", "B", "N", "N", "B", "B", "N", "N", "N", "N", "B", "B", "N", "N", "N", "N", "B", "B", "B", "B", "B", "N", "N", "B", "N", "B", "B", "N", "N", "B", "B", "N", "B", "N", "B", "N", "N", "N", "N", "N", "N", "N", "B", "B", "B", "B", "B", "B", "N", "N", "N", "N", "N", "N", "B", "B", "B", "B", "B", "B", "N", "N", "N", "N", "N", "N", "B", "B", "B", "B", "B", "B", "N", "N", "N", "N", "N", "N", "B", "B", "B", "B", "B", "B", "N", "N", "N", "N", "N", "N", "B", "B", "B", "B", "B", "B", "N", "N", "N", "N", "N", "N", "B", "B", "B", "B", "B", "B", "N", "B", "B", "N", "B", "N", "N", "B", "N", "N", "B", "B", "B", "N", "N", "N", "N", "B", "N", "B", "B", "B", "B", "N", "N", "B", "B", "N", "N", "B", "B", "B", "N", "N", "N", "B", "B", "B", "N", "N", "N", "N", "B", "B", "N", "B", "B", "N", "Pt", "Pt", "V", "Pt", "Pt", "V", "V", "Pt", "Pt", "Pt", "Pt", "Pt", "V", "Pt", "Pt", "V", "Pt", "Pt", "V", "V", "Pt", "Pt", "Pt", "Pt", "Pt", "Pt", "V", "V", "Pt", "Pt", "Pt", "Pt", "Pt", "Pt", "V", "V", "Pt", "Pt", "Pt", "Pt"], "cartesian_positions_angstrom": [[-7.666, 5.81, -12.04], [-7.665, 2.191, -11.993], [-3.836, 5.809, -12.019], [-3.837, 2.208, -11.954], [-1.797, 4.009, -11.905], [-5.871, 4.011, -11.902], [-1.802, 0.377, -11.898], [-5.868, 0.377, -11.895], [-3.833, 4.155, -10.181], [-3.836, 0.399, -10.177], [-1.893, 2.242, -9.939], [-5.783, 2.244, -9.936], [-1.684, 5.868, -9.92], [-5.999, 5.87, -9.916], [-1.296, 0.929, -8.287], [-6.377, 0.929, -8.287], [-1.283, 4.521, -8.272], [-2.511, 3.609, -8.254], [-3.832, 4.408, -8.261], [-7.668, 0.16, -8.243], [-5.155, 3.612, -8.258], [-6.387, 4.519, -8.271], [-3.836, 0.762, -8.258], [-2.506, 0.002, -8.249], [-5.164, 0.0, -8.245], [-7.668, 3.81, -8.13], [-3.833, 1.775, -7.05], [-3.834, 5.395, -7.041], [-7.664, 6.341, -7.058], [-7.671, 2.729, -7.059], [-1.281, 1.819, -7.02], [-6.392, 1.82, -7.022], [-2.556, 2.673, -7.02], [-5.116, 2.673, -7.024], [-2.546, 6.285, -7.023], [-5.121, 6.283, -7.02], [-1.277, 5.43, -7.007], [-6.386, 5.429, -7.005], [-3.834, 0.892, -5.747], [-1.279, 0.908, -5.741], [-6.394, 0.908, -5.748], [-3.837, 4.501, -5.748], [-5.109, 3.596, -5.734], [-7.667, 0.015, -5.733], [-2.558, -0.01, -5.735], [-5.111, -0.008, -5.737], [-2.559, 3.6, -5.736], [-1.275, 4.51, -5.742], [-6.391, 4.512, -5.738], [-7.665, 3.622, -5.726], [-0.002, 6.318, -4.477], [-3.834, 5.416, -4.464], [-3.832, 1.796, -4.458], [-7.666, 2.705, -4.476], [-2.559, 2.705, -4.469], [-1.282, 1.804, -4.453], [-6.384, 1.802, -4.458], [-5.114, 6.319, -4.47], [-1.279, 5.416, -4.462], [-5.107, 2.703, -4.469], [-6.388, 5.418, -4.458], [-2.556, 6.318, -4.47], [-1.278, 4.517, -3.194], [-1.278, 0.903, -3.194], [-6.387, 4.517, -3.194], [-6.387, 0.903, -3.194], [-3.832, 4.517, -3.194], [-3.832, 0.903, -3.194], [0.0, 0.0, -3.194], [0.0, 3.613, -3.194], [-5.11, 0.0, -3.194], [-5.11, 3.613, -3.194], [-2.555, 0.0, -3.194], [-2.555, 3.613, -3.194], [0.0, 6.323, -1.916], [0.0, 2.71, -1.916], [-5.11, 6.323, -1.916], [-5.11, 2.71, -1.916], [-2.555, 6.323, -1.916], [-2.555, 2.71, -1.916], [-6.387, 1.807, -1.916], [-6.387, 5.42, -1.916], [-3.832, 1.807, -1.916], [-3.832, 5.42, -1.916], [-1.278, 1.807, -1.916], [-1.278, 5.42, -1.916], [-6.387, 0.903, -0.639], [-6.387, 4.517, -0.639], [-3.832, 0.903, -0.639], [-3.832, 4.517, -0.639], [-1.278, 0.903, -0.639], [-1.278, 4.517, -0.639], [-5.11, 3.613, -0.639], [-5.11, 7.227, -0.639], [-2.555, 3.613, -0.639], [-2.555, 7.227, -0.639], [0.0, 3.613, -0.639], [0.0, 7.227, -0.639], [-5.11, 2.71, 0.639], [-5.11, 6.323, 0.639], [-2.555, 2.71, 0.639], [-2.555, 6.323, 0.639], [-7.665, 2.71, 0.639], [-7.665, 6.323, 0.639], [-3.832, 5.42, 0.639], [-3.832, 1.807, 0.639], [-1.278, 5.42, 0.639], [-1.278, 1.807, 0.639], [-6.387, 5.42, 0.639], [-6.387, 1.807, 0.639], [-3.832, 4.517, 1.916], [-3.832, 0.903, 1.916], [-1.278, 4.517, 1.916], [-1.278, 0.903, 1.916], [-6.387, 4.517, 1.916], [-6.387, 0.903, 1.916], [-2.555, 0.0, 1.916], [-2.555, 3.613, 1.916], [0.0, 0.0, 1.916], [0.0, 3.613, 1.916], [-5.11, 0.0, 1.916], [-5.11, 3.613, 1.916], [-2.555, 6.323, 3.194], [-2.555, 2.71, 3.194], [0.0, 6.323, 3.194], [0.0, 2.71, 3.194], [-5.11, 6.323, 3.194], [-5.11, 2.71, 3.194], [-1.278, 1.807, 3.194], [-1.278, 5.42, 3.194], [-6.387, 1.807, 3.194], [-6.387, 5.42, 3.194], [-3.832, 1.807, 3.194], [-3.832, 5.42, 3.194], [-1.277, 4.518, 4.465], [-2.559, 3.613, 4.459], [-7.662, 3.611, 4.459], [-6.387, 4.516, 4.469], [-7.663, 0.0, 4.464], [-6.386, 0.901, 4.474], [-1.28, 0.901, 4.472], [-2.557, -0.002, 4.462], [-3.837, 4.517, 4.469], [-3.838, 0.896, 4.472], [-5.11, 3.612, 4.462], [-5.113, -0.006, 4.474], [-1.279, 5.43, 5.71], [-2.56, 2.692, 5.733], [-7.667, 2.689, 5.731], [-7.674, 6.332, 5.742], [-2.553, 6.329, 5.74], [-1.281, 1.804, 5.732], [-5.111, 2.703, 5.747], [-6.393, 5.425, 5.734], [-3.836, 5.428, 5.734], [-6.381, 1.794, 5.744], [-3.841, 1.79, 5.744], [-5.116, 6.322, 5.769], [-1.279, 4.486, 6.975], [-2.562, 3.623, 6.977], [-7.663, 3.618, 6.976], [-3.826, 4.495, 7.0], [-6.404, 4.494, 7.002], [-5.112, 3.617, 7.038], [-0.011, 0.027, 7.04], [-2.543, 0.024, 7.038], [-1.279, 0.935, 7.056], [-3.838, 0.874, 7.066], [-6.387, 0.879, 7.064], [-5.114, -0.031, 7.094], [-1.278, 5.516, 8.063], [-1.278, 1.969, 8.224], [-0.043, 6.301, 8.245], [-2.514, 6.298, 8.243], [-2.58, 2.745, 8.234], [-7.646, 2.748, 8.238], [-6.46, 5.424, 8.249], [-3.765, 5.424, 8.247], [-5.113, 2.684, 8.273], [-3.831, 1.863, 8.278], [-6.396, 1.864, 8.277], [-5.113, 6.168, 8.318], [-2.836, 4.093, 9.946], [-7.39, 4.092, 9.949], [-1.282, 6.479, 10.09], [-3.752, 0.754, 10.21], [-6.48, 0.754, 10.21], [-5.113, 2.937, 10.291], [-5.115, 5.758, 10.302], [-1.285, 1.852, 10.432], [-3.02, 5.856, 11.965], [-7.218, 5.859, 11.966], [-3.249, 2.339, 12.346], [-6.988, 2.338, 12.348], [-1.283, 4.01, 12.308], [-5.121, 4.272, 12.453], [-5.119, 0.242, 12.548], [-1.284, 0.454, 12.436], [-1.289, 2.323, 14.365], [-1.287, 5.817, 14.195], [-5.116, 2.244, 14.336], [-5.117, 5.92, 14.57], [-3.286, 4.097, 14.408], [-3.193, 0.444, 14.386], [-6.952, 4.096, 14.411], [-7.045, 0.445, 14.388], [-5.121, 0.486, 16.419], [-5.121, 4.047, 16.446], [-1.284, 0.451, 16.413], [-1.283, 4.08, 16.408], [-7.123, 2.262, 16.448], [-7.106, 5.881, 16.424], [-3.115, 2.261, 16.447], [-3.131, 5.88, 16.423], [-1.288, 5.869, 18.502], [-1.288, 2.277, 18.514], [-5.117, 5.883, 18.38], [-5.116, 2.281, 18.425], [-3.266, 0.45, 18.472], [-3.278, 4.072, 18.491], [-6.973, 0.45, 18.474], [-6.961, 4.072, 18.493]]}, "structure_relaxed_in_r2scan": {"lattice_angstrom": [[0.0, 7.227, 0.0], [-7.665, 0.0, 0.0], [-1.279, 1.851, 32.556]], "species": ["V", "V", "Pt", "Pt", "Pt", "Pt", "Pt", "Pt", "V", "V", "Pt", "Pt", "Pt", "Pt", "N", "N", "N", "B", "N", "B", "B", "N", "N", "B", "B", "B", "B", "B", "N", "N", "B", "B", "N", "N", "N", "N", "B", "B", "N", "N", "N", "N", "B", "B", "B", "B", "B", "N", "N", "B", "N", "B", "B", "N", "N", "B", "B", "N", "B", "N", "B", "N", "N", "N", "N", "N", "N", "N", "B", "B", "B", "B", "B", "B", "N", "N", "N", "N", "N", "N", "B", "B", "B", "B", "B", "B", "N", "N", "N", "N", "N", "N", "B", "B", "B", "B", "B", "B", "N", "N", "N", "N", "N", "N", "B", "B", "B", "B", "B", "B", "N", "N", "N", "N", "N", "N", "B", "B", "B", "B", "B", "B", "N", "N", "N", "N", "N", "N", "B", "B", "B", "B", "B", "B", "N", "B", "B", "N", "B", "N", "N", "B", "N", "N", "B", "B", "B", "N", "N", "N", "N", "B", "N", "B", "B", "B", "B", "N", "N", "B", "B", "N", "N", "B", "B", "B", "N", "N", "N", "B", "B", "B", "N", "N", "N", "N", "B", "B", "N", "B", "B", "N", "Pt", "Pt", "V", "Pt", "Pt", "V", "V", "Pt", "Pt", "Pt", "Pt", "Pt", "V", "Pt", "Pt", "V", "Pt", "Pt", "V", "V", "Pt", "Pt", "Pt", "Pt", "Pt", "Pt", "V", "V", "Pt", "Pt", "Pt", "Pt", "Pt", "Pt", "V", "V", "Pt", "Pt", "Pt", "Pt"], "cartesian_positions_angstrom": [[-7.665, 5.784, -12.083], [-7.665, 2.177, -12.101], [-3.832, 5.769, -12.072], [-3.832, 2.184, -12.086], [-1.789, 3.986, -11.951], [-5.875, 3.986, -11.951], [-1.807, 0.378, -11.946], [-5.858, 0.378, -11.946], [-3.833, 4.13, -10.193], [-3.833, 0.527, -10.207], [-1.857, 2.254, -9.974], [-5.809, 2.255, -9.974], [-1.871, 5.858, -9.976], [-5.796, 5.858, -9.976], [-1.289, 0.925, -8.288], [-6.378, 0.926, -8.287], [-1.287, 4.539, -8.282], [-2.506, 3.599, -8.267], [-3.833, 4.393, -8.269], [-7.666, 0.211, -8.158], [-5.162, 3.6, -8.268], [-6.381, 4.54, -8.283], [-3.833, 0.784, -8.275], [-2.509, -0.014, -8.269], [-5.159, -0.012, -8.269], [-7.666, 3.817, -8.159], [-3.834, 1.782, -7.057], [-3.828, 5.392, -7.053], [-7.662, 6.358, -7.056], [-7.666, 2.743, -7.049], [-1.285, 1.828, -7.027], [-6.38, 1.829, -7.026], [-2.552, 2.681, -7.019], [-5.114, 2.683, -7.02], [-2.552, 6.296, -7.02], [-5.104, 6.296, -7.022], [-1.283, 5.446, -7.026], [-6.376, 5.448, -7.028], [-3.83, 0.893, -5.753], [-1.27, 0.908, -5.745], [-6.39, 0.905, -5.746], [-3.834, 4.501, -5.752], [-5.11, 3.606, -5.744], [-7.663, 0.014, -5.731], [-2.557, -0.006, -5.745], [-5.102, -0.007, -5.746], [-2.558, 3.605, -5.743], [-1.276, 4.523, -5.746], [-6.39, 4.528, -5.747], [-7.663, 3.638, -5.732], [0.001, 6.321, -4.471], [-3.831, 5.417, -4.475], [-3.836, 1.803, -4.474], [-7.666, 2.712, -4.476], [-2.556, 2.704, -4.467], [-1.278, 1.806, -4.469], [-6.389, 1.805, -4.47], [-5.11, 6.321, -4.469], [-1.278, 5.418, -4.469], [-5.114, 2.706, -4.468], [-6.385, 5.42, -4.467], [-2.552, 6.32, -4.468], [-1.278, 4.517, -3.194], [-1.278, 0.903, -3.194], [-6.387, 4.517, -3.194], [-6.387, 0.903, -3.194], [-3.832, 4.517, -3.194], [-3.832, 0.903, -3.194], [0.0, 0.0, -3.194], [0.0, 3.613, -3.194], [-5.11, 0.0, -3.194], [-5.11, 3.613, -3.194], [-2.555, 0.0, -3.194], [-2.555, 3.613, -3.194], [0.0, 6.323, -1.916], [0.0, 2.71, -1.916], [-5.11, 6.323, -1.916], [-5.11, 2.71, -1.916], [-2.555, 6.323, -1.916], [-2.555, 2.71, -1.916], [-6.387, 1.807, -1.916], [-6.387, 5.42, -1.916], [-3.832, 1.807, -1.916], [-3.832, 5.42, -1.916], [-1.278, 1.807, -1.916], [-1.278, 5.42, -1.916], [-6.387, 0.903, -0.639], [-6.387, 4.517, -0.639], [-3.832, 0.903, -0.639], [-3.832, 4.517, -0.639], [-1.278, 0.903, -0.639], [-1.278, 4.517, -0.639], [-5.11, 3.613, -0.639], [-5.11, 7.227, -0.639], [-2.555, 3.613, -0.639], [-2.555, 7.227, -0.639], [0.0, 3.613, -0.639], [0.0, 7.227, -0.639], [-5.11, 2.71, 0.639], [-5.11, 6.323, 0.639], [-2.555, 2.71, 0.639], [-2.555, 6.323, 0.639], [-7.665, 2.71, 0.639], [-7.665, 6.323, 0.639], [-3.832, 5.42, 0.639], [-3.832, 1.807, 0.639], [-1.278, 5.42, 0.639], [-1.278, 1.807, 0.639], [-6.387, 5.42, 0.639], [-6.387, 1.807, 0.639], [-3.832, 4.517, 1.916], [-3.832, 0.903, 1.916], [-1.278, 4.517, 1.916], [-1.278, 0.903, 1.916], [-6.387, 4.517, 1.916], [-6.387, 0.903, 1.916], [-2.555, 0.0, 1.916], [-2.555, 3.613, 1.916], [0.0, 0.0, 1.916], [0.0, 3.613, 1.916], [-5.11, 0.0, 1.916], [-5.11, 3.613, 1.916], [-2.555, 6.323, 3.194], [-2.555, 2.71, 3.194], [0.0, 6.323, 3.194], [0.0, 2.71, 3.194], [-5.11, 6.323, 3.194], [-5.11, 2.71, 3.194], [-1.278, 1.807, 3.194], [-1.278, 5.42, 3.194], [-6.387, 1.807, 3.194], [-6.387, 5.42, 3.194], [-3.832, 1.807, 3.194], [-3.832, 5.42, 3.194], [-1.278, 4.521, 4.466], [-2.56, 3.618, 4.46], [-7.663, 3.615, 4.462], [-6.388, 4.521, 4.47], [-7.665, 0.004, 4.472], [-6.386, 0.903, 4.474], [-1.279, 0.906, 4.475], [-2.557, 0.004, 4.472], [-3.834, 4.525, 4.474], [-3.836, 0.902, 4.473], [-5.11, 3.618, 4.469], [-5.111, 0.001, 4.48], [-1.272, 5.436, 5.728], [-2.564, 2.708, 5.728], [-7.66, 2.703, 5.729], [-7.664, 6.338, 5.743], [-2.544, 6.338, 5.742], [-1.281, 1.821, 5.742], [-5.107, 2.71, 5.746], [-6.386, 5.428, 5.748], [-3.828, 5.435, 5.75], [-6.376, 1.803, 5.752], [-3.841, 1.799, 5.752], [-5.11, 6.324, 5.765], [-1.275, 4.5, 6.994], [-2.562, 3.628, 6.987], [-7.654, 3.625, 6.986], [-3.823, 4.506, 7.007], [-6.395, 4.506, 7.01], [-5.109, 3.63, 7.032], [-0.004, 0.031, 7.053], [-2.545, 0.031, 7.052], [-1.274, 0.938, 7.062], [-3.835, 0.887, 7.066], [-6.38, 0.889, 7.064], [-5.108, -0.014, 7.082], [-1.278, 5.504, 8.119], [-1.278, 1.966, 8.246], [-0.031, 6.307, 8.252], [-2.525, 6.307, 8.252], [-2.581, 2.756, 8.242], [-7.641, 2.757, 8.243], [-6.458, 5.418, 8.257], [-3.762, 5.417, 8.256], [-5.112, 2.704, 8.264], [-3.833, 1.872, 8.278], [-6.39, 1.872, 8.279], [-5.109, 6.173, 8.319], [-2.823, 4.06, 9.931], [-7.398, 4.061, 9.931], [-1.279, 6.467, 10.182], [-3.723, 0.717, 10.158], [-6.498, 0.717, 10.157], [-5.111, 2.868, 10.26], [-5.111, 5.818, 10.307], [-1.278, 1.82, 10.45], [-2.996, 5.821, 11.926], [-7.226, 5.822, 11.926], [-3.26, 2.301, 12.331], [-6.962, 2.301, 12.331], [-1.278, 3.926, 12.26], [-5.111, 4.25, 12.343], [-5.111, 0.144, 12.55], [-1.279, 0.424, 12.489], [-1.279, 2.38, 14.348], [-1.279, 5.709, 14.175], [-5.111, 2.176, 14.3], [-5.112, 5.939, 14.59], [-3.365, 4.082, 14.376], [-3.14, 0.411, 14.375], [-6.858, 4.082, 14.376], [-7.083, 0.411, 14.375], [-5.112, 0.536, 16.41], [-5.111, 3.918, 16.471], [-1.279, 0.376, 16.405], [-1.279, 4.095, 16.445], [-7.196, 2.224, 16.437], [-7.05, 5.854, 16.41], [-3.026, 2.224, 16.437], [-3.173, 5.854, 16.41], [-1.279, 5.866, 18.516], [-1.279, 2.202, 18.571], [-5.112, 5.839, 18.358], [-5.112, 2.247, 18.506], [-3.283, 0.409, 18.483], [-3.241, 4.035, 18.474], [-6.94, 0.408, 18.483], [-6.982, 4.035, 18.474]]}}, {"contact_face": "(103)", "contact_strains_percent": [6.3, -3.7], "area_angstrom2": 55.4, "formula": "B96N96Pt36V15", "electron_barrier_eV": 3.11, "hole_barrier_eV": 2.67, "interface_energy_J_per_m2": 3.89, "k_mesh": [4, 4, 1], "largest_force_eV_per_angstrom": 0.347, "relaxation_settled": true, "thickest_mixed_layer_angstrom": 0.0, "contact_atoms": 51, "contact_atoms_over_3.6_angstrom_from_the_semiconductors": 34, "structure_from_the_learned_potential": {"lattice_angstrom": [[2.555, 7.227, 0.0], [-7.665, 0.0, 0.0], [-2.629, -0.082, 35.077]], "species": ["Pt", "Pt", "Pt", "Pt", "V", "V", "Pt", "Pt", "Pt", "Pt", "Pt", "V", "V", "Pt", "B", "B", "N", "N", "N", "N", "N", "B", "N", "B", "B", "B", "N", "N", "N", "B", "N", "B", "B", "B", "B", "N", "B", "N", "N", "B", "B", "N", "N", "B", "N", "N", "N", "B", "B", "B", "N", "B", "B", "B", "N", "N", "B", "B", "B", "N", "N", "N", "B", "N", "N", "N", "B", "B", "B", "B", "N", "B", "N", "N", "N", "N", "N", "N", "N", "N", "B", "B", "B", "B", "B", "B", "N", "N", "N", "N", "N", "N", "B", "B", "B", "B", "B", "B", "N", "N", "N", "N", "N", "N", "B", "B", "B", "B", "B", "B", "N", "N", "N", "N", "N", "N", "B", "B", "B", "B", "B", "B", "N", "N", "N", "N", "N", "N", "B", "B", "B", "B", "B", "B", "N", "N", "N", "N", "N", "N", "B", "B", "B", "B", "B", "B", "N", "N", "B", "N", "N", "B", "N", "B", "B", "N", "B", "B", "N", "B", "B", "N", "B", "N", "N", "B", "B", "B", "N", "N", "B", "B", "N", "B", "N", "N", "B", "N", "N", "B", "N", "B", "N", "B", "B", "N", "B", "B", "N", "B", "B", "N", "N", "N", "B", "B", "B", "N", "N", "N", "N", "B", "N", "N", "B", "B", "V", "V", "V", "Pt", "Pt", "Pt", "Pt", "Pt", "Pt", "V", "V", "Pt", "Pt", "Pt", "Pt", "Pt", "Pt", "V", "V", "Pt", "Pt", "Pt", "Pt", "Pt", "Pt", "V", "V", "Pt", "Pt", "Pt", "Pt", "Pt", "Pt", "V", "V", "Pt", "Pt"], "cartesian_positions_angstrom": [[-5.468, 0.288, -14.113], [-1.702, 2.875, -13.779], [-5.348, 2.985, -13.722], [0.28, 7.218, -13.787], [-5.016, 6.13, -13.188], [-1.529, 5.383, -12.889], [0.182, 1.414, -12.717], [-3.591, 1.729, -12.019], [0.87, 4.866, -11.849], [-3.814, 4.471, -11.663], [-2.912, 7.01, -11.56], [-1.36, 3.184, -11.27], [-5.914, 2.686, -11.261], [-1.531, 0.316, -11.104], [-3.861, 5.482, -9.601], [-3.796, 1.925, -9.57], [-2.558, 6.287, -9.582], [-0.002, 2.64, -9.576], [-5.143, 6.293, -9.525], [-2.488, 2.682, -9.53], [0.014, 6.318, -9.526], [1.27, 5.488, -9.524], [-5.113, 2.653, -9.489], [-1.271, 1.762, -9.479], [-1.263, 5.575, -9.457], [-6.386, 1.86, -9.367], [-3.817, 0.889, -8.359], [-3.833, 4.502, -8.349], [-1.268, 4.523, -8.342], [-5.103, 0.003, -8.328], [1.273, 4.486, -8.33], [-2.544, 3.619, -8.318], [0.006, 3.61, -8.316], [-5.106, 3.619, -8.294], [2.547, 7.186, -8.284], [-6.394, 0.85, -8.282], [-2.552, -0.004, -8.272], [-1.275, 0.858, -8.248], [-2.548, 6.322, -7.042], [-3.828, 1.811, -7.029], [-3.829, 5.41, -7.029], [0.001, 2.704, -7.03], [-2.553, 2.713, -7.028], [1.281, 5.414, -7.018], [-5.109, 2.707, -7.02], [-5.107, 6.301, -7.012], [0.003, 6.316, -7.01], [-1.27, 5.428, -7.001], [-1.275, 1.807, -7.002], [-6.387, 1.803, -6.99], [-3.831, 0.899, -5.757], [-2.552, 3.61, -5.751], [-5.108, -0.001, -5.752], [0.004, 3.609, -5.747], [-3.827, 4.511, -5.751], [-1.276, 4.511, -5.752], [-5.103, 3.606, -5.746], [-2.552, -0.004, -5.738], [-7.666, -0.014, -5.742], [1.282, 4.512, -5.751], [-6.392, 0.896, -5.737], [-1.274, 0.901, -5.74], [-3.83, 1.809, -4.475], [-2.555, 2.711, -4.475], [0.001, 2.708, -4.472], [-2.554, 6.322, -4.479], [-1.28, 5.416, -4.47], [-3.83, 5.418, -4.472], [-1.275, 1.81, -4.466], [1.278, 5.418, -4.467], [-0.004, 6.316, -4.468], [-6.395, 1.804, -4.461], [-5.11, 6.317, -4.471], [-5.117, 2.702, -4.472], [-1.278, 4.517, -3.194], [-3.832, 0.903, -3.194], [1.278, 4.517, -3.194], [-1.278, 0.903, -3.194], [-3.832, 4.517, -3.194], [-6.387, 0.903, -3.194], [-2.555, 0.0, -3.194], [-2.555, 3.613, -3.194], [-7.665, 0.0, -3.194], [0.0, 3.613, -3.194], [-5.11, 0.0, -3.194], [-5.11, 3.613, -3.194], [0.0, 6.323, -1.916], [-2.555, 2.71, -1.916], [-5.11, 6.323, -1.916], [0.0, 2.71, -1.916], [-2.555, 6.323, -1.916], [-5.11, 2.71, -1.916], [-1.278, 1.807, -1.916], [-1.278, 5.42, -1.916], [-6.387, 1.807, -1.916], [1.278, 5.42, -1.916], [-3.832, 1.807, -1.916], [-3.832, 5.42, -1.916], [-1.278, 0.903, -0.639], [-1.278, 4.517, -0.639], [-6.387, 0.903, -0.639], [1.278, 4.517, -0.639], [-3.832, 0.903, -0.639], [-3.832, 4.517, -0.639], [0.0, 3.613, -0.639], [0.0, 7.227, -0.639], [-5.11, 3.613, -0.639], [-5.11, 7.227, -0.639], [-2.555, 3.613, -0.639], [-2.555, 7.227, -0.639], [0.0, 2.71, 0.639], [0.0, 6.323, 0.639], [-5.11, 2.71, 0.639], [-5.11, 6.323, 0.639], [-2.555, 2.71, 0.639], [-2.555, 6.323, 0.639], [1.278, 5.42, 0.639], [-1.278, 1.807, 0.639], [-3.832, 5.42, 0.639], [-6.387, 1.807, 0.639], [-1.278, 5.42, 0.639], [-3.832, 1.807, 0.639], [1.278, 4.517, 1.916], [-1.278, 0.903, 1.916], [-3.832, 4.517, 1.916], [-6.387, 0.903, 1.916], [-1.278, 4.517, 1.916], [-3.832, 0.903, 1.916], [-7.665, 0.0, 1.916], [0.0, 3.613, 1.916], [-5.11, 0.0, 1.916], [-5.11, 3.613, 1.916], [-2.555, 0.0, 1.916], [-2.555, 3.613, 1.916], [-5.11, 6.323, 3.194], [0.0, 2.71, 3.194], [-2.555, 6.323, 3.194], [-5.11, 2.71, 3.194], [0.0, 6.323, 3.194], [-2.555, 2.71, 3.194], [-6.387, 1.807, 3.194], [1.278, 5.42, 3.194], [-3.832, 1.807, 3.194], [-3.832, 5.42, 3.194], [-1.278, 1.807, 3.194], [-1.278, 5.42, 3.194], [-1.282, 4.505, 4.468], [1.28, 4.508, 4.471], [0.001, 3.611, 4.457], [-3.838, 0.901, 4.471], [-3.839, 4.507, 4.476], [-2.563, 0.002, 4.458], [-1.284, 0.895, 4.469], [-5.11, 3.604, 4.467], [-2.561, 3.608, 4.466], [-6.387, 0.9, 4.482], [-5.11, -0.0, 4.471], [-0.0, 0.001, 4.474], [-0.008, 6.326, 5.722], [-1.28, 5.416, 5.731], [1.272, 5.423, 5.734], [-0.004, 2.703, 5.735], [-6.387, 1.798, 5.758], [-2.558, 2.709, 5.752], [-5.111, 2.703, 5.751], [-3.833, 1.802, 5.746], [-1.283, 1.796, 5.744], [-3.836, 5.42, 5.752], [-2.556, 6.323, 5.757], [-5.117, 6.325, 5.76], [-2.563, 0.004, 6.974], [-0.003, 3.612, 6.968], [-1.284, 4.506, 7.004], [-5.11, 3.613, 7.005], [1.279, 4.511, 7.011], [-1.291, 0.897, 7.02], [-2.563, 3.612, 7.022], [-3.835, 0.908, 7.028], [-3.84, 4.513, 7.03], [-5.105, 0.001, 7.032], [-6.389, 0.888, 7.049], [-7.677, 0.002, 7.035], [-0.007, 6.278, 8.229], [-1.288, 5.418, 8.254], [1.277, 5.429, 8.266], [-0.008, 2.646, 8.305], [-1.313, 1.792, 8.31], [-6.38, 1.78, 8.326], [-2.552, 2.707, 8.336], [-3.843, 5.416, 8.35], [-3.819, 1.819, 8.332], [-5.123, 6.31, 8.354], [-5.122, 2.688, 8.348], [-2.557, 6.3, 8.354], [-0.01, 3.748, 9.264], [-2.566, 0.026, 9.382], [-5.117, 3.777, 9.423], [-1.231, 4.492, 9.509], [1.222, 4.468, 9.531], [-3.855, 4.463, 9.551], [-1.329, 0.871, 9.536], [-2.563, 3.743, 9.522], [-3.794, 0.877, 9.548], [-6.391, 0.854, 9.592], [-5.06, 0.05, 9.586], [-0.06, 0.05, 9.618], [-0.116, 5.42, 11.074], [-2.504, 0.816, 11.302], [-6.2, 1.191, 11.491], [-2.3, 3.616, 11.804], [2.253, 6.499, 11.815], [-2.298, 6.381, 11.928], [-6.027, 3.79, 11.978], [-0.513, 1.867, 12.746], [-4.244, 1.943, 12.802], [-0.376, 4.605, 13.367], [-4.026, 4.665, 13.387], [-2.556, 0.121, 13.822], [-6.429, 0.188, 13.978], [-2.277, 2.952, 14.473], [-6.156, 2.909, 14.477], [1.772, 5.716, 14.91], [-2.043, 5.764, 14.95], [-0.557, 1.26, 15.52], [-4.356, 1.262, 15.525], [-0.291, 4.117, 16.103], [-4.126, 4.104, 16.062], [-0.053, 6.839, 16.591], [-3.891, 6.838, 16.608], [-6.2, 2.349, 17.116], [-2.368, 2.349, 17.107], [1.715, 5.193, 17.67], [-2.113, 5.172, 17.685], [-0.63, 0.695, 18.244], [-4.44, 0.725, 18.28], [-0.373, 3.503, 18.727], [-4.22, 3.48, 18.719], [-3.928, 6.211, 19.217], [-0.154, 6.285, 19.339], [-6.235, 1.807, 19.762], [-2.336, 1.881, 19.778], [-6.033, 4.632, 20.393], [-2.222, 4.541, 20.388]]}, "structure_relaxed_in_r2scan": {"lattice_angstrom": [[2.555, 7.227, 0.0], [-7.665, 0.0, 0.0], [-2.804, -0.182, 34.989]], "species": ["Pt", "Pt", "Pt", "Pt", "V", "V", "Pt", "Pt", "Pt", "Pt", "Pt", "V", "V", "Pt", "B", "B", "N", "N", "N", "N", "N", "B", "N", "B", "B", "B", "N", "N", "N", "B", "N", "B", "B", "B", "B", "N", "B", "N", "N", "B", "B", "N", "N", "B", "N", "N", "N", "B", "B", "B", "N", "B", "B", "B", "N", "N", "B", "B", "B", "N", "N", "N", "B", "N", "N", "N", "B", "B", "B", "B", "N", "B", "N", "N", "N", "N", "N", "N", "N", "N", "B", "B", "B", "B", "B", "B", "N", "N", "N", "N", "N", "N", "B", "B", "B", "B", "B", "B", "N", "N", "N", "N", "N", "N", "B", "B", "B", "B", "B", "B", "N", "N", "N", "N", "N", "N", "B", "B", "B", "B", "B", "B", "N", "N", "N", "N", "N", "N", "B", "B", "B", "B", "B", "B", "N", "N", "N", "N", "N", "N", "B", "B", "B", "B", "B", "B", "N", "N", "B", "N", "N", "B", "N", "B", "B", "N", "B", "B", "N", "B", "B", "N", "B", "N", "N", "B", "B", "B", "N", "N", "B", "B", "N", "B", "N", "N", "B", "N", "N", "B", "N", "B", "N", "B", "B", "N", "B", "B", "N", "B", "B", "N", "N", "N", "B", "B", "B", "N", "N", "N", "N", "B", "N", "N", "B", "B", "V", "V", "V", "Pt", "Pt", "Pt", "Pt", "Pt", "Pt", "V", "V", "Pt", "Pt", "Pt", "Pt", "Pt", "Pt", "V", "V", "Pt", "Pt", "Pt", "Pt", "Pt", "Pt", "V", "V", "Pt", "Pt", "Pt", "Pt", "Pt", "Pt", "V", "V", "Pt", "Pt"], "cartesian_positions_angstrom": [[-5.515, 0.313, -14.099], [-1.549, 3.097, -13.708], [-5.265, 3.039, -13.757], [0.529, 7.366, -13.858], [-4.984, 6.126, -13.16], [-1.4, 5.674, -13.109], [0.245, 1.495, -12.663], [-3.405, 1.762, -12.187], [0.921, 4.738, -11.721], [-3.689, 4.528, -11.688], [-2.804, 7.1, -11.513], [-1.284, 3.138, -11.226], [-5.62, 2.585, -11.354], [-1.448, 0.278, -11.104], [-3.864, 5.484, -9.658], [-3.814, 1.939, -9.511], [-2.553, 6.307, -9.57], [-0.041, 2.629, -9.547], [-5.168, 6.308, -9.56], [-2.503, 2.676, -9.535], [0.003, 6.342, -9.515], [1.246, 5.451, -9.588], [-5.126, 2.665, -9.49], [-1.283, 1.745, -9.456], [-1.266, 5.63, -9.402], [-6.41, 1.857, -9.43], [-3.826, 0.911, -8.339], [-3.842, 4.517, -8.354], [-1.273, 4.533, -8.345], [-5.117, 0.023, -8.323], [1.268, 4.493, -8.327], [-2.554, 3.635, -8.338], [0.004, 3.612, -8.34], [-5.116, 3.638, -8.312], [2.536, 7.191, -8.311], [-6.4, 0.87, -8.294], [-2.553, 0.013, -8.268], [-1.282, 0.864, -8.235], [-2.554, 6.332, -7.029], [-3.83, 1.824, -7.028], [-3.84, 5.423, -7.05], [-0.011, 2.711, -7.03], [-2.551, 2.724, -7.021], [1.269, 5.413, -7.031], [-5.112, 2.714, -7.019], [-5.119, 6.308, -7.019], [-0.005, 6.323, -7.003], [-1.275, 5.44, -7.003], [-1.28, 1.801, -6.996], [-6.396, 1.81, -7.009], [-3.826, 0.911, -5.75], [-2.561, 3.62, -5.751], [-5.108, 0.011, -5.747], [-0.004, 3.608, -5.755], [-3.834, 4.524, -5.757], [-1.28, 4.518, -5.752], [-5.114, 3.619, -5.752], [-2.555, -0.0, -5.737], [-7.673, -0.003, -5.746], [1.266, 4.516, -5.75], [-6.393, 0.901, -5.742], [-1.285, 0.906, -5.723], [-3.832, 1.816, -4.468], [-2.555, 2.719, -4.472], [0.005, 2.717, -4.469], [-2.555, 6.324, -4.474], [-1.277, 5.422, -4.468], [-3.831, 5.419, -4.471], [-1.275, 1.815, -4.46], [1.28, 5.422, -4.47], [0.0, 6.324, -4.466], [-6.387, 1.809, -4.466], [-5.105, 6.322, -4.472], [-5.112, 2.717, -4.473], [-1.278, 4.517, -3.194], [-3.832, 0.903, -3.194], [1.278, 4.517, -3.194], [-1.278, 0.903, -3.194], [-3.832, 4.517, -3.194], [-6.387, 0.903, -3.194], [-2.555, 0.0, -3.194], [-2.555, 3.613, -3.194], [-7.665, 0.0, -3.194], [0.0, 3.613, -3.194], [-5.11, 0.0, -3.194], [-5.11, 3.613, -3.194], [0.0, 6.323, -1.916], [-2.555, 2.71, -1.916], [-5.11, 6.323, -1.916], [0.0, 2.71, -1.916], [-2.555, 6.323, -1.916], [-5.11, 2.71, -1.916], [-1.278, 1.807, -1.916], [-1.278, 5.42, -1.916], [-6.387, 1.807, -1.916], [1.278, 5.42, -1.916], [-3.832, 1.807, -1.916], [-3.832, 5.42, -1.916], [-1.278, 0.903, -0.639], [-1.278, 4.517, -0.639], [-6.387, 0.903, -0.639], [1.278, 4.517, -0.639], [-3.832, 0.903, -0.639], [-3.832, 4.517, -0.639], [0.0, 3.613, -0.639], [0.0, 7.227, -0.639], [-5.11, 3.613, -0.639], [-5.11, 7.227, -0.639], [-2.555, 3.613, -0.639], [-2.555, 7.227, -0.639], [0.0, 2.71, 0.639], [0.0, 6.323, 0.639], [-5.11, 2.71, 0.639], [-5.11, 6.323, 0.639], [-2.555, 2.71, 0.639], [-2.555, 6.323, 0.639], [1.278, 5.42, 0.639], [-1.278, 1.807, 0.639], [-3.832, 5.42, 0.639], [-6.387, 1.807, 0.639], [-1.278, 5.42, 0.639], [-3.832, 1.807, 0.639], [1.278, 4.517, 1.916], [-1.278, 0.903, 1.916], [-3.832, 4.517, 1.916], [-6.387, 0.903, 1.916], [-1.278, 4.517, 1.916], [-3.832, 0.903, 1.916], [-7.665, 0.0, 1.916], [0.0, 3.613, 1.916], [-5.11, 0.0, 1.916], [-5.11, 3.613, 1.916], [-2.555, 0.0, 1.916], [-2.555, 3.613, 1.916], [-5.11, 6.323, 3.194], [0.0, 2.71, 3.194], [-2.555, 6.323, 3.194], [-5.11, 2.71, 3.194], [0.0, 6.323, 3.194], [-2.555, 2.71, 3.194], [-6.387, 1.807, 3.194], [1.278, 5.42, 3.194], [-3.832, 1.807, 3.194], [-3.832, 5.42, 3.194], [-1.278, 1.807, 3.194], [-1.278, 5.42, 3.194], [-1.273, 4.518, 4.464], [1.283, 4.52, 4.47], [0.005, 3.612, 4.466], [-3.831, 0.907, 4.467], [-3.838, 4.521, 4.473], [-2.556, -0.0, 4.467], [-1.278, 0.906, 4.468], [-5.109, 3.61, 4.47], [-2.556, 3.619, 4.469], [-6.386, 0.898, 4.472], [-5.105, -0.0, 4.476], [-0.002, -0.0, 4.476], [0.003, 6.329, 5.741], [-1.275, 5.421, 5.736], [1.278, 5.421, 5.747], [0.005, 2.7, 5.74], [-6.38, 1.796, 5.752], [-2.552, 2.708, 5.745], [-5.105, 2.704, 5.752], [-3.826, 1.8, 5.755], [-1.279, 1.8, 5.75], [-3.826, 5.417, 5.765], [-2.549, 6.325, 5.761], [-5.108, 6.318, 5.756], [-2.554, 0.017, 6.996], [0.0, 3.603, 6.984], [-1.27, 4.512, 6.997], [-5.095, 3.613, 7.02], [1.281, 4.506, 7.023], [-1.275, 0.903, 7.018], [-2.552, 3.616, 7.026], [-3.827, 0.915, 7.033], [-3.825, 4.521, 7.036], [-5.1, 0.003, 7.057], [-6.383, 0.897, 7.043], [-7.664, -0.002, 7.049], [0.007, 6.3, 8.245], [-1.268, 5.43, 8.269], [1.286, 5.448, 8.292], [0.0, 2.66, 8.303], [-1.308, 1.806, 8.327], [-6.377, 1.786, 8.341], [-2.543, 2.728, 8.334], [-3.831, 5.442, 8.375], [-3.806, 1.828, 8.354], [-5.121, 6.321, 8.364], [-5.113, 2.694, 8.349], [-2.538, 6.313, 8.365], [0.003, 3.742, 9.271], [-2.562, 0.041, 9.395], [-5.085, 3.767, 9.421], [-1.204, 4.506, 9.502], [1.24, 4.451, 9.549], [-3.84, 4.473, 9.544], [-1.328, 0.887, 9.528], [-2.545, 3.746, 9.555], [-3.789, 0.883, 9.54], [-6.392, 0.877, 9.59], [-5.052, 0.042, 9.644], [-0.068, 0.054, 9.663], [-0.167, 5.505, 11.052], [-2.501, 0.904, 11.286], [-6.252, 1.22, 11.479], [-2.33, 3.682, 11.809], [2.149, 6.542, 11.82], [-2.327, 6.433, 11.884], [-6.022, 3.824, 11.814], [-0.571, 1.924, 12.734], [-4.272, 2.002, 12.762], [-0.378, 4.643, 13.308], [-4.109, 4.707, 13.36], [-2.63, 0.153, 13.746], [-6.454, 0.268, 13.913], [-2.327, 3.001, 14.47], [-6.203, 3.019, 14.361], [1.734, 5.796, 14.838], [-2.1, 5.788, 14.828], [-0.625, 1.293, 15.488], [-4.417, 1.297, 15.463], [-0.314, 4.209, 16.036], [-4.209, 4.142, 16.011], [-0.105, 6.917, 16.511], [-3.918, 6.866, 16.552], [-6.266, 2.364, 16.996], [-2.43, 2.393, 17.069], [1.634, 5.206, 17.612], [-2.215, 5.149, 17.592], [-0.68, 0.732, 18.188], [-4.506, 0.764, 18.234], [-0.412, 3.541, 18.625], [-4.294, 3.535, 18.644], [-3.976, 6.269, 19.211], [-0.246, 6.275, 19.251], [-6.283, 1.832, 19.71], [-2.476, 1.85, 19.711], [-6.134, 4.622, 20.331], [-2.276, 4.548, 20.358]]}}, {"contact_face": "(103)", "contact_strains_percent": [6.3, -3.7], "area_angstrom2": 55.4, "formula": "B90N90Pt36V14", "electron_barrier_eV": 3.3, "hole_barrier_eV": 2.48, "interface_energy_J_per_m2": 4.04, "rough_electron_barriers_at_the_semiconductors_upper_and_lower_faces_from_the_field_in_its_middle_eV": [2.95, 3.66], "k_mesh": [4, 4, 1], "largest_force_eV_per_angstrom": 0.293, "relaxation_settled": false, "thickest_mixed_layer_angstrom": 0.0, "contact_atoms": 50, "contact_atoms_over_3.6_angstrom_from_the_semiconductors": 32, "structure_from_the_learned_potential": {"lattice_angstrom": [[2.555, 7.227, 0.0], [-7.665, 0.0, 0.0], [2.5, -2.56, 33.548]], "species": ["Pt", "Pt", "Pt", "Pt", "V", "V", "Pt", "Pt", "Pt", "Pt", "Pt", "Pt", "V", "V", "B", "N", "N", "B", "N", "B", "N", "N", "B", "N", "B", "B", "N", "N", "B", "B", "N", "B", "B", "N", "N", "B", "B", "N", "B", "B", "N", "N", "N", "N", "B", "B", "N", "B", "N", "B", "N", "N", "B", "B", "B", "B", "N", "B", "N", "N", "B", "N", "B", "B", "N", "B", "B", "N", "B", "N", "N", "N", "N", "B", "N", "N", "N", "N", "N", "N", "B", "B", "B", "B", "B", "B", "N", "N", "N", "N", "N", "N", "B", "B", "B", "B", "B", "B", "N", "N", "N", "N", "N", "N", "B", "B", "B", "B", "B", "B", "N", "N", "N", "N", "N", "N", "B", "B", "B", "B", "B", "B", "N", "N", "N", "N", "N", "N", "B", "B", "B", "B", "B", "B", "N", "N", "N", "N", "N", "N", "B", "B", "B", "B", "B", "B", "N", "N", "B", "B", "B", "N", "N", "N", "B", "B", "B", "N", "B", "B", "N", "N", "N", "N", "B", "N", "B", "N", "B", "B", "N", "B", "B", "N", "B", "N", "N", "B", "N", "B", "B", "N", "B", "B", "B", "N", "N", "N", "B", "N", "N", "N", "B", "B", "V", "V", "Pt", "Pt", "Pt", "Pt", "Pt", "Pt", "V", "V", "Pt", "Pt", "Pt", "Pt", "Pt", "Pt", "V", "V", "Pt", "Pt", "Pt", "Pt", "Pt", "Pt", "V", "V", "Pt", "Pt", "Pt", "Pt", "Pt", "Pt", "V", "V", "Pt", "Pt"], "cartesian_positions_angstrom": [[-0.351, 0.242, -14.11], [0.719, 3.586, -14.013], [-2.842, 6.684, -13.621], [-4.126, 3.025, -13.627], [0.113, 5.982, -13.021], [-1.582, 2.393, -13.038], [-5.081, 5.292, -12.677], [-6.181, 1.665, -12.237], [-1.739, 4.87, -11.714], [-3.704, 0.82, -11.69], [-1.003, 0.68, -11.456], [0.791, 4.091, -11.238], [-3.621, 6.605, -11.158], [-4.034, 3.407, -11.137], [-1.279, 1.907, -9.645], [0.04, 2.736, -9.575], [-2.608, 2.696, -9.561], [1.253, 5.459, -9.546], [-5.088, 6.265, -9.557], [-1.289, 5.514, -9.546], [-5.061, 2.667, -9.504], [-0.0, 6.263, -9.519], [-3.808, 1.821, -9.465], [-2.606, 6.277, -9.475], [-6.37, 1.954, -9.463], [-3.854, 5.441, -9.373], [-1.268, 0.91, -8.348], [-1.278, 4.494, -8.325], [-2.535, -0.019, -8.335], [-0.005, 0.009, -8.332], [-6.384, 0.908, -8.327], [-2.549, 3.597, -8.304], [0.012, 3.632, -8.304], [-3.828, 0.853, -8.296], [1.295, 4.501, -8.282], [-5.118, 0.0, -8.281], [-5.107, 3.603, -8.254], [-3.84, 4.471, -8.246], [-1.271, 1.793, -7.034], [-1.274, 5.413, -7.022], [-2.547, 2.692, -7.016], [-0.0, 2.704, -7.023], [-5.106, 6.323, -7.021], [0.01, 6.307, -7.017], [1.287, 5.414, -7.011], [-3.82, 1.785, -7.001], [-2.558, 6.32, -7.005], [-6.388, 1.812, -7.003], [-5.103, 2.69, -6.999], [-3.831, 5.414, -6.98], [-1.273, 0.903, -5.755], [-1.278, 4.514, -5.751], [0.002, 0.001, -5.74], [-2.546, -0.004, -5.743], [-0.001, 3.611, -5.736], [-2.552, 3.61, -5.735], [-6.39, 0.908, -5.748], [-5.109, -0.0, -5.729], [-3.827, 0.896, -5.743], [1.279, 4.515, -5.742], [-5.112, 3.611, -5.728], [-3.836, 4.512, -5.731], [-1.278, 1.803, -4.466], [-1.27, 5.424, -4.464], [-0.002, 2.708, -4.462], [1.278, 5.421, -4.461], [-6.384, 1.81, -4.46], [-5.111, 6.325, -4.464], [-3.832, 1.804, -4.462], [-5.109, 2.716, -4.464], [-2.554, 2.71, -4.466], [0.005, 6.329, -4.468], [-2.557, 6.321, -4.46], [-3.836, 5.419, -4.456], [-1.278, 4.517, -3.194], [-3.832, 0.903, -3.194], [1.278, 4.517, -3.194], [-1.278, 0.903, -3.194], [-3.832, 4.517, -3.194], [-6.387, 0.903, -3.194], [-2.555, 0.0, -3.194], [-2.555, 3.613, -3.194], [-7.665, 0.0, -3.194], [0.0, 3.613, -3.194], [-5.11, 0.0, -3.194], [-5.11, 3.613, -3.194], [0.0, 6.323, -1.916], [-2.555, 2.71, -1.916], [-5.11, 6.323, -1.916], [0.0, 2.71, -1.916], [-2.555, 6.323, -1.916], [-5.11, 2.71, -1.916], [-1.278, 1.807, -1.916], [-1.278, 5.42, -1.916], [-6.387, 1.807, -1.916], [1.278, 5.42, -1.916], [-3.832, 1.807, -1.916], [-3.832, 5.42, -1.916], [-1.278, 0.903, -0.639], [-1.278, 4.517, -0.639], [-6.387, 0.903, -0.639], [1.278, 4.517, -0.639], [-3.832, 0.903, -0.639], [-3.832, 4.517, -0.639], [0.0, 3.613, -0.639], [0.0, 7.227, -0.639], [-5.11, 3.613, -0.639], [-5.11, 7.227, -0.639], [-2.555, 3.613, -0.639], [-2.555, 7.227, -0.639], [0.0, 2.71, 0.639], [0.0, 6.323, 0.639], [-5.11, 2.71, 0.639], [-5.11, 6.323, 0.639], [-2.555, 2.71, 0.639], [-2.555, 6.323, 0.639], [1.278, 5.42, 0.639], [-1.278, 1.807, 0.639], [-3.832, 5.42, 0.639], [-6.387, 1.807, 0.639], [-1.278, 5.42, 0.639], [-3.832, 1.807, 0.639], [1.278, 4.517, 1.916], [-1.278, 0.903, 1.916], [-3.832, 4.517, 1.916], [-6.387, 0.903, 1.916], [-1.278, 4.517, 1.916], [-3.832, 0.903, 1.916], [-7.665, 0.0, 1.916], [0.0, 3.613, 1.916], [-5.11, 0.0, 1.916], [-5.11, 3.613, 1.916], [-2.555, 0.0, 1.916], [-2.555, 3.613, 1.916], [-5.11, 6.323, 3.194], [0.0, 2.71, 3.194], [-2.555, 6.323, 3.194], [-5.11, 2.71, 3.194], [0.0, 6.323, 3.194], [-2.555, 2.71, 3.194], [-6.387, 1.807, 3.194], [1.278, 5.42, 3.194], [-3.832, 1.807, 3.194], [-3.832, 5.42, 3.194], [-1.278, 1.807, 3.194], [-1.278, 5.42, 3.194], [-3.832, 0.904, 4.451], [-1.278, 4.519, 4.46], [-5.117, 0.007, 4.45], [-2.556, 3.616, 4.456], [-2.55, 0.001, 4.457], [-1.276, 0.906, 4.47], [-3.835, 4.518, 4.47], [-6.389, 0.913, 4.474], [0.004, 0.003, 4.461], [-5.111, 3.619, 4.46], [0.001, 3.613, 4.47], [1.276, 4.518, 4.478], [-1.274, 5.41, 5.697], [-3.832, 1.809, 5.693], [-2.557, 6.313, 5.727], [-2.558, 2.712, 5.739], [0.001, 6.312, 5.742], [-5.113, 6.328, 5.742], [-1.277, 1.805, 5.732], [-5.107, 2.718, 5.746], [-3.841, 5.417, 5.741], [0.002, 2.708, 5.771], [-6.383, 1.811, 5.75], [1.281, 5.416, 5.747], [-3.833, 0.864, 6.96], [-5.119, 0.012, 6.985], [-2.564, 0.002, 7.004], [-1.279, 4.46, 7.013], [-2.575, 3.617, 7.02], [-1.292, 0.876, 7.04], [-6.374, 0.9, 7.058], [0.008, 0.013, 7.055], [-3.829, 4.508, 7.055], [0.015, 3.617, 7.068], [-5.099, 3.638, 7.055], [1.271, 4.506, 7.085], [-1.291, 5.531, 8.007], [-3.826, 1.861, 8.053], [-1.266, 1.912, 8.166], [-2.521, 6.295, 8.21], [-5.125, 6.326, 8.235], [-2.577, 2.646, 8.241], [1.276, 5.579, 8.238], [-0.076, 6.294, 8.264], [-5.035, 2.678, 8.273], [0.015, 2.643, 8.29], [-3.86, 5.553, 8.295], [-6.33, 1.882, 8.317], [-1.517, 6.592, 9.938], [-3.689, 2.756, 9.976], [-0.606, 2.115, 10.301], [-5.85, 1.135, 10.45], [1.072, 5.521, 10.5], [-3.928, 5.181, 10.524], [-1.437, 4.434, 11.258], [-2.643, 0.788, 11.401], [-6.23, 3.58, 11.881], [-0.075, 0.053, 11.924], [-2.362, 6.625, 12.46], [-3.615, 2.997, 12.517], [-0.864, 2.374, 12.92], [0.276, 5.918, 13.032], [-5.872, 1.615, 13.49], [-4.623, 5.238, 13.468], [-1.91, 4.558, 14.056], [-3.225, 0.903, 14.088], [0.824, 3.823, 14.59], [-0.47, 0.218, 14.577], [-4.204, 3.147, 15.183], [-2.918, 6.751, 15.142], [-1.504, 2.46, 15.6], [-0.228, 6.061, 15.682], [-5.167, 5.348, 16.211], [-6.421, 1.755, 16.202], [-2.462, 4.648, 16.758], [-3.739, 1.031, 16.806], [0.246, 3.949, 17.257], [-1.072, 0.342, 17.261], [-4.736, 3.248, 17.887], [-3.54, 6.902, 17.784], [-0.726, 6.168, 18.332], [-1.987, 2.593, 18.303], [-5.722, 5.454, 18.958], [-7.039, 1.876, 18.929]]}, "structure_relaxed_in_r2scan": {"lattice_angstrom": [[2.555, 7.227, 0.0], [-7.665, 0.0, 0.0], [2.375, -2.519, 33.518]], "species": ["Pt", "Pt", "Pt", "Pt", "V", "V", "Pt", "Pt", "Pt", "Pt", "Pt", "Pt", "V", "V", "B", "N", "N", "B", "N", "B", "N", "N", "B", "N", "B", "B", "N", "N", "B", "B", "N", "B", "B", "N", "N", "B", "B", "N", "B", "B", "N", "N", "N", "N", "B", "B", "N", "B", "N", "B", "N", "N", "B", "B", "B", "B", "N", "B", "N", "N", "B", "N", "B", "B", "N", "B", "B", "N", "B", "N", "N", "N", "N", "B", "N", "N", "N", "N", "N", "N", "B", "B", "B", "B", "B", "B", "N", "N", "N", "N", "N", "N", "B", "B", "B", "B", "B", "B", "N", "N", "N", "N", "N", "N", "B", "B", "B", "B", "B", "B", "N", "N", "N", "N", "N", "N", "B", "B", "B", "B", "B", "B", "N", "N", "N", "N", "N", "N", "B", "B", "B", "B", "B", "B", "N", "N", "N", "N", "N", "N", "B", "B", "B", "B", "B", "B", "N", "N", "B", "B", "B", "N", "N", "N", "B", "B", "B", "N", "B", "B", "N", "N", "N", "N", "B", "N", "B", "N", "B", "B", "N", "B", "B", "N", "B", "N", "N", "B", "N", "B", "B", "N", "B", "B", "B", "N", "N", "N", "B", "N", "N", "N", "B", "B", "V", "V", "Pt", "Pt", "Pt", "Pt", "Pt", "Pt", "V", "V", "Pt", "Pt", "Pt", "Pt", "Pt", "Pt", "V", "V", "Pt", "Pt", "Pt", "Pt", "Pt", "Pt", "V", "V", "Pt", "Pt", "Pt", "Pt", "Pt", "Pt", "V", "V", "Pt", "Pt"], "cartesian_positions_angstrom": [[-0.266, 0.293, -14.071], [0.688, 3.506, -13.979], [-2.802, 6.656, -13.523], [-4.185, 3.034, -13.59], [-0.097, 5.889, -13.002], [-1.66, 2.259, -13.084], [-5.186, 5.29, -12.676], [-6.21, 1.624, -12.118], [-1.808, 4.656, -11.601], [-3.666, 0.931, -11.669], [-1.026, 0.609, -11.42], [0.74, 4.045, -11.232], [-3.676, 6.54, -11.179], [-4.143, 3.473, -11.107], [-1.268, 1.914, -9.652], [0.047, 2.755, -9.575], [-2.578, 2.729, -9.564], [1.237, 5.453, -9.546], [-5.103, 6.26, -9.541], [-1.301, 5.499, -9.563], [-5.059, 2.693, -9.496], [-0.013, 6.283, -9.541], [-3.785, 1.83, -9.517], [-2.614, 6.289, -9.495], [-6.362, 1.955, -9.495], [-3.864, 5.422, -9.389], [-1.277, 0.918, -8.353], [-1.287, 4.513, -8.322], [-2.549, -0.002, -8.348], [-0.014, 0.021, -8.344], [-6.394, 0.916, -8.347], [-2.548, 3.607, -8.308], [0.001, 3.643, -8.306], [-3.828, 0.878, -8.316], [1.284, 4.509, -8.285], [-5.122, 0.02, -8.313], [-5.104, 3.614, -8.257], [-3.834, 4.479, -8.242], [-1.278, 1.808, -7.044], [-1.277, 5.432, -7.033], [-2.551, 2.704, -7.018], [-0.004, 2.716, -7.024], [-5.112, 6.339, -7.023], [0.003, 6.33, -7.018], [1.276, 5.431, -7.023], [-3.828, 1.804, -7.023], [-2.559, 6.336, -7.014], [-6.397, 1.82, -7.022], [-5.114, 2.702, -6.999], [-3.834, 5.435, -6.995], [-1.277, 0.907, -5.752], [-1.28, 4.522, -5.748], [-0.003, 0.007, -5.752], [-2.554, 0.004, -5.752], [-0.003, 3.622, -5.751], [-2.555, 3.615, -5.748], [-6.39, 0.909, -5.752], [-5.109, 0.006, -5.747], [-3.832, 0.908, -5.746], [1.278, 4.523, -5.742], [-5.112, 3.616, -5.735], [-3.834, 4.522, -5.735], [-1.278, 1.81, -4.474], [-1.279, 5.426, -4.471], [-0.001, 2.715, -4.473], [1.278, 5.423, -4.469], [-6.39, 1.81, -4.471], [-5.11, 6.328, -4.47], [-3.833, 1.81, -4.468], [-5.113, 2.712, -4.465], [-2.555, 2.712, -4.47], [0.002, 6.325, -4.469], [-2.559, 6.328, -4.468], [-3.834, 5.422, -4.465], [-1.278, 4.517, -3.194], [-3.832, 0.903, -3.194], [1.278, 4.517, -3.194], [-1.278, 0.903, -3.194], [-3.832, 4.517, -3.194], [-6.387, 0.903, -3.194], [-2.555, 0.0, -3.194], [-2.555, 3.613, -3.194], [-7.665, 0.0, -3.194], [0.0, 3.613, -3.194], [-5.11, 0.0, -3.194], [-5.11, 3.613, -3.194], [0.0, 6.323, -1.916], [-2.555, 2.71, -1.916], [-5.11, 6.323, -1.916], [0.0, 2.71, -1.916], [-2.555, 6.323, -1.916], [-5.11, 2.71, -1.916], [-1.278, 1.807, -1.916], [-1.278, 5.42, -1.916], [-6.387, 1.807, -1.916], [1.278, 5.42, -1.916], [-3.832, 1.807, -1.916], [-3.832, 5.42, -1.916], [-1.278, 0.903, -0.639], [-1.278, 4.517, -0.639], [-6.387, 0.903, -0.639], [1.278, 4.517, -0.639], [-3.832, 0.903, -0.639], [-3.832, 4.517, -0.639], [0.0, 3.613, -0.639], [0.0, 7.227, -0.639], [-5.11, 3.613, -0.639], [-5.11, 7.227, -0.639], [-2.555, 3.613, -0.639], [-2.555, 7.227, -0.639], [0.0, 2.71, 0.639], [0.0, 6.323, 0.639], [-5.11, 2.71, 0.639], [-5.11, 6.323, 0.639], [-2.555, 2.71, 0.639], [-2.555, 6.323, 0.639], [1.278, 5.42, 0.639], [-1.278, 1.807, 0.639], [-3.832, 5.42, 0.639], [-6.387, 1.807, 0.639], [-1.278, 5.42, 0.639], [-3.832, 1.807, 0.639], [1.278, 4.517, 1.916], [-1.278, 0.903, 1.916], [-3.832, 4.517, 1.916], [-6.387, 0.903, 1.916], [-1.278, 4.517, 1.916], [-3.832, 0.903, 1.916], [-7.665, 0.0, 1.916], [0.0, 3.613, 1.916], [-5.11, 0.0, 1.916], [-5.11, 3.613, 1.916], [-2.555, 0.0, 1.916], [-2.555, 3.613, 1.916], [-5.11, 6.323, 3.194], [0.0, 2.71, 3.194], [-2.555, 6.323, 3.194], [-5.11, 2.71, 3.194], [0.0, 6.323, 3.194], [-2.555, 2.71, 3.194], [-6.387, 1.807, 3.194], [1.278, 5.42, 3.194], [-3.832, 1.807, 3.194], [-3.832, 5.42, 3.194], [-1.278, 1.807, 3.194], [-1.278, 5.42, 3.194], [-3.828, 0.905, 4.462], [-1.275, 4.514, 4.468], [-5.114, 0.006, 4.458], [-2.561, 3.622, 4.458], [-2.546, -0.0, 4.465], [-1.275, 0.907, 4.481], [-3.836, 4.522, 4.479], [-6.386, 0.906, 4.483], [0.002, -0.004, 4.475], [-5.115, 3.621, 4.466], [0.002, 3.603, 4.482], [1.27, 4.512, 4.48], [-1.275, 5.423, 5.706], [-3.839, 1.824, 5.696], [-2.554, 6.322, 5.726], [-2.566, 2.723, 5.732], [0.004, 6.317, 5.745], [-5.113, 6.334, 5.744], [-1.282, 1.815, 5.754], [-5.108, 2.727, 5.739], [-3.843, 5.435, 5.759], [0.004, 2.702, 5.773], [-6.378, 1.813, 5.773], [1.286, 5.421, 5.759], [-3.842, 0.867, 6.977], [-5.124, 0.001, 7.008], [-2.56, 0.009, 7.029], [-1.28, 4.461, 7.023], [-2.591, 3.633, 7.027], [-1.295, 0.89, 7.052], [-6.363, 0.898, 7.071], [0.007, 0.019, 7.069], [-3.836, 4.53, 7.058], [0.025, 3.612, 7.09], [-5.096, 3.651, 7.059], [1.279, 4.509, 7.086], [-1.28, 5.541, 7.987], [-3.834, 1.934, 7.952], [-1.27, 1.901, 8.205], [-2.517, 6.275, 8.249], [-5.13, 6.339, 8.226], [-2.604, 2.643, 8.261], [1.287, 5.563, 8.28], [-0.081, 6.292, 8.274], [-5.03, 2.68, 8.27], [0.009, 2.639, 8.3], [-3.883, 5.558, 8.343], [-6.326, 1.86, 8.359], [-1.667, 6.585, 10.035], [-3.736, 2.957, 10.002], [-0.596, 2.151, 10.338], [-5.781, 1.249, 10.496], [0.925, 5.493, 10.476], [-4.08, 5.249, 10.587], [-1.607, 4.424, 11.228], [-2.762, 0.82, 11.329], [-6.41, 3.66, 12.002], [-0.223, 0.076, 11.905], [-2.504, 6.601, 12.491], [-3.746, 2.986, 12.539], [-0.998, 2.375, 12.918], [0.127, 5.967, 13.04], [-5.993, 1.63, 13.492], [-4.777, 5.252, 13.46], [-2.048, 4.562, 14.087], [-3.409, 0.909, 14.114], [0.633, 3.829, 14.601], [-0.592, 0.224, 14.601], [-4.402, 3.172, 15.217], [-3.037, 6.754, 15.155], [-1.721, 2.45, 15.56], [-0.356, 6.069, 15.72], [-5.352, 5.365, 16.225], [-6.556, 1.772, 16.209], [-2.624, 4.641, 16.774], [-3.887, 1.05, 16.82], [0.043, 3.908, 17.27], [-1.203, 0.394, 17.258], [-4.875, 3.277, 17.932], [-3.722, 6.919, 17.768], [-0.871, 6.174, 18.345], [-2.17, 2.6, 18.313], [-5.904, 5.475, 18.96], [-7.16, 1.886, 18.999]]}}], "notes_on_the_results": {"notes": ["the relaxation of cell 4 stopped before it had settled, so those values aren't a fully relaxed interface's", "the search could add or remove atoms at the chemical potentials given, as if from a reservoir, and the interface energy includes what that gained; had the two crystals been their only source, with pure elements left over, the same cells would give 4.06 J/m², or less if those elements reacted in turn"]}, "run_times": ["structure search with the learned potential PET-MAD, 5 runs (222 to 248 atoms): 971 to 1,695 s each on 16 vCPUs (AMD EPYC, Intel Xeon).", "r²SCAN relaxation in our DFT code, 4 runs (222 to 248 atoms): 587 to 1,582 s each on 16 vCPUs (AMD EPYC, Intel Xeon).", "r²SCAN single point in our DFT code (248 atoms): 1,791 s on 16 vCPUs (AMD EPYC).", "r²SCAN single point in our DFT code, 3 runs (222 to 243 atoms): 179 to 280 s each on 16 vCPUs (AMD EPYC)."]}